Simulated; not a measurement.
{"property": "hyperfine couplings of a paramagnetic defect, as ESR and ENDOR would see them", "host": "zinc-blende GaAs", "formula": "GaAs", "defect": "Be on a site of Ga next to a vacancy of As", "symbol": "Be_Ga–v_As", "charge": 1, "spin_S": "1/2", "method": "Every coupling is calculated by DFT, and not measured, in the plane-wave PAW program VASP 6.6.1 (a patched build), with the tensors as in Szász, Hornos, Marsman and Gali (Phys. Rev. B 88, 075202). Each is under its method's name: the screened hybrid HSE06; DD-PBE0, an unscreened hybrid with a share of 1/ε∞ = 0.086 of exact exchange (with ε∞ from r²SCAN in our DFT code); the meta-GGA r²SCAN; or the GGA PBEsol. With less exact exchange a trapped carrier tends to spread further. The cell has 216 sites, on r²SCAN's lattice from our DFT code, with one mean-value k-point, a cutoff of 400 eV and the PAW files As_GW, Be_sv and Ga_GW. The starting structure and the spin came from an earlier search over sites, shapes and spins, in r²SCAN and HSE06 in our DFT code. HSE06 relaxed it at that spin, aiming at forces under 0.05 eV/Å. Each method was then made self-consistent at that one structure and spin, from HSE06's orbitals. To show the one k-point's error, which is probably smaller in the hybrids, PBEsol was also run on a 2×2×2 Monkhorst–Pack mesh. It leaves out the frozen core's polarisation at As and Ga. No quadrupole coupling is given for Ga, as the field gradient there depends too much on the PAW file or on spin–orbit coupling. The calculation is scalar-relativistic, with no spin–orbit coupling, and so has no g shift and no orbital term. It has no vibrations either. Nuclear spins, moments and abundances are from EasySpin's table, after Stone (IAEA INDC(NDS)-0658 and 0650).", "lab_check": "For nuclei other than transition-metal guests' own, the method passed its check against 73 measured couplings of 45 centres: HSE06's median error in a coupling's size was 7%, with 65 within 30%. DD-PBE0's was 7%, r²SCAN's 10% and PBEsol's 19%. HSE06's median error in 16 measured quadrupole couplings' sizes was 8%, and 58 of 71 centres had the point group of their source's model. Signs weren't checked, and many of the measured values were read from abstracts or from others' tables. Another 8 measured centres have no finished calculation.", "known_error": "In tests in HSE06 on a few centres, the largest coupling of the atom with the most spin changed by up to 7% in a cell twice as large (5 centres, in SiC, AlN, Si₃N₄ and HfO₂), by up to 3% with a higher cutoff and finer grids (9 centres), and by under 1% when relaxed further (10). In the first two of those tests, weaker couplings changed by up to 11% and 6%. All of those were at the Γ point. For five more centres in smaller cells of InGaZnO₄, In₂O₃ and ZnO, three of them at a mean-value point, the higher cutoff and finer grids changed none by over 4%. In narrower gaps the spin reaches further, and the errors are larger: for Se⁺ in Si, in PBEsol, 512 sites on a mesh changed the nearest Si's coupling by about 20%, and a weaker one by over a factor of two. Each PAW file was tested on a few small radicals or free ions, against all-electron X2C in PySCF in the same functional, with the coupling's operator by our own code. Each isotope below has VASP's error in a for the worst test with s-like spin, and for the worst with pure p or d spin, whose a comes from polarisation alone, where there was such a test. Those errors are percentages of the all-electron HSE06 value, and a positive one lies on the side away from zero. With p or d spin, much of r²SCAN's and PBEsol's difference from HSE06 in a is this error in the core's treatment, so b and the atoms' spins compare the functionals more fairly. The field gradients weren't tested in that way. Quadrupole couplings of B, Zn, Ga, Ge and In may be somewhat off. Searching 61 defects again, with three times the random moves, found a lower state at 7 of their 183 stable charges (4%).", "definitions": "Couplings are for H = S·A·I, with the state's whole spin S, and include the sign of the isotope's magnetic moment. The isotropic part a is the contact term. The axial part b is half of the dipolar principal value of largest size, so an axial tensor has a + 2b along its axis and a − b across it. At g = 2, 28.0 MHz splits a line by 1 mT. Vzz is the electric field gradient's principal value of largest size, and η is |Vxx − Vyy|/|Vzz|. In the methods other than HSE06, b and Vzz are from the principal values whose axes lie nearest to HSE06's. An atom's spin is the net spin, in electrons, of all the space that is nearer to it than to any other atom, so a vacancy's is shared among its neighbours. The parts by angular momentum are those within its PAW sphere, which misses much of a diffuse orbital and can take in some of a neighbour's. Places are in Å from the defect's middle. They and the axes are in the Cartesian frame of the primitive cell below. A small v is a vacancy.", "notes": ["In the search this charge was never the lowest, at any Fermi level in the gap, so it would be seen only out of equilibrium, as after light or irradiation.", "The quadrupole coupling of Be may be somewhat too large, through its PAW file.", "In r²SCAN the a of Be is a little rough. ", "The energy changes little in HSE06 as the spin is shared otherwise among its atoms, so a real centre may share it otherwise, or show an average."], "structure_in_HSE06": {"in_words": "One Be lies 0.51 Å from a 4-fold site of Ga, with 3 As at 2.20 to 2.21 Å. A 4-fold site of As is empty, 2.96 Å from the Be.", "atoms_as_element_x_y_z_spin": ["Be -0.85 0.86 0.85 0.03", "As 0.77 1.91 1.91 0.00", "As -1.91 1.91 -0.77 0.00", "As -1.91 -0.77 1.91 0.00", "Ga 2.24 0.51 -2.26 0.42", "Ga -0.75 -2.46 -2.50 0.10", "Ga 2.51 -2.49 0.78 0.10"]}, "spin_on_all_atoms_by_element": {"HSE06": {"As": 0.25, "Be": 0.03, "Ga": 0.72}, "DD-PBE0": {"As": 0.27, "Be": 0.04, "Ga": 0.69}, "r²SCAN": {"As": 0.26, "Be": 0.03, "Ga": 0.7}, "PBEsol": {"As": 0.28, "Be": 0.04, "Ga": 0.68}, "PBEsol on the mesh": {"As": 0.28, "Be": 0.04, "Ga": 0.69}}, "isotopes": {"⁹Be": {"I": "3/2", "γ/2π_MHz/T": -5.983, "Q_barn": 0.0529, "natural_abundance_percent": 100.0, "tests_on_radicals": {"with s-like spin": {"all_electron_a_in_HSE06_MHz": -180, "VASP's_error_percent": {"HSE06": 0, "r²SCAN": -8, "PBEsol": 1}}, "VASP's_error_in_b_in_HSE06_percent": -4}}, "⁶⁹Ga": {"I": "3/2", "γ/2π_MHz/T": 10.248, "Q_barn": 0.171, "natural_abundance_percent": 60.108, "tests_on_radicals": {"with s-like spin": {"all_electron_a_in_HSE06_MHz": 1783, "VASP's_error_percent": {"HSE06": 1, "r²SCAN": -4, "PBEsol": 1}}, "with pure p spin": {"all_electron_a_in_HSE06_MHz": -310, "VASP's_error_percent": {"HSE06": 6, "r²SCAN": 39, "PBEsol": 2}}, "VASP's_error_in_b_in_HSE06_percent": 3}}, "⁷⁵As": {"I": "3/2", "γ/2π_MHz/T": 7.315, "Q_barn": 0.314, "natural_abundance_percent": 100.0, "tests_on_radicals": {"with s-like spin": {"all_electron_a_in_HSE06_MHz": 1127, "VASP's_error_percent": {"HSE06": 2, "r²SCAN": -3, "PBEsol": 3}}, "with pure p spin": {"all_electron_a_in_HSE06_MHz": -25.0, "VASP's_error_percent": {"HSE06": 43, "r²SCAN": 218, "PBEsol": -30}}, "VASP's_error_in_b_in_HSE06_percent": 1}}}, "about_the_shells": "No symmetry was imposed on the runs. The approximate point group has those of the crystal's operations that keep the nearby atoms within 0.07 Å (0.2 Å in a flexible network, if its bonds match), and the main spins and their couplings within 15%, in HSE06 or on a mesh if one was run. Spins and tensors are averaged over it, since the supercell and its k-point often have less symmetry than the defect. Where they split like nuclei by more than that, the group found is too low. A shell is the nuclei of one element that lie about as far from the defect's middle and whose principal values match within about 5% of the largest, by symmetry or by chance. Its values are their mean, and its place, neighbours and axis are those of one of them. Only the defect's own atoms, those with the most spin and the most strongly coupled are given, and none that lies nearly as close to the defect's image in the next cell. The values are for one frozen structure, whose spin can be gathered on fewer atoms than ESR finds. A real centre that hops or tunnels between like distortions shows their average, and one on another of the host's sites may differ.", "approximate_point_group": "Cs", "shells": [{"nucleus": "⁹Be", "count": 1, "role": "the defect's own", "place_Å": "-0.85 0.86 0.85", "from_the_nearest_atom_with_the_most_spin_Å": 4.4, "neighbours": "3 As at 2.20 to 2.21 Å", "spin_on_each_atom": {"HSE06": 0.034, "DD-PBE0": 0.037, "r²SCAN": 0.031, "PBEsol": 0.042, "PBEsol on the mesh": 0.037}, "spin_in_its_sphere_in_HSE06": {"s": 0.001, "p": 0.004}, "isotropic_a_MHz": {"HSE06": -1.0, "DD-PBE0": -1.22, "r²SCAN": -1.19, "PBEsol": -1.24, "PBEsol on the mesh": -1.47}, "axial_b_MHz": {"HSE06": -0.23, "DD-PBE0": -0.26, "r²SCAN": -0.21, "PBEsol": -0.28, "PBEsol on the mesh": -0.25}, "principal_values_in_HSE06_MHz": [-1.46, -0.78, -0.76], "axis_of_b_in_HSE06": "-0.59 0.55 0.59", "quadrupole_coupling_eQVzz/h_MHz": {"HSE06": 1.7, "DD-PBE0": 1.66, "r²SCAN": 1.64, "PBEsol": 1.59, "PBEsol on the mesh": 1.61}, "η_in_HSE06": 0.01}, {"nucleus": "⁶⁹Ga", "count": 1, "role": "the one with the most spin in HSE06", "place_Å": "2.24 0.51 -2.26", "neighbours": "3 As at 2.45 to 2.46 Å", "spin_on_each_atom": {"HSE06": 0.416, "DD-PBE0": 0.373, "r²SCAN": 0.399, "PBEsol": 0.337, "PBEsol on the mesh": 0.337}, "spin_in_its_sphere_in_HSE06": {"s": 0.06, "p": 0.178, "d": 0.001}, "isotropic_a_MHz": {"HSE06": 898, "DD-PBE0": 756, "r²SCAN": 834, "PBEsol": 640, "PBEsol on the mesh": 637}, "axial_b_MHz": {"HSE06": 72.6, "DD-PBE0": 66.5, "r²SCAN": 73.2, "PBEsol": 59.4, "PBEsol on the mesh": 59.6}, "principal_values_in_HSE06_MHz": [1043, 826, 825], "axis_of_b_in_HSE06": "0.57 0.60 -0.57"}, {"nucleus": "⁶⁹Ga", "count": 1, "place_Å": "5.11 0.57 -5.11", "from_the_nearest_atom_with_the_most_spin_Å": 4.04, "neighbours": "4 As at 2.45 to 2.47 Å", "spin_on_each_atom": {"HSE06": 0.019, "DD-PBE0": 0.018, "r²SCAN": 0.018, "PBEsol": 0.017, "PBEsol on the mesh": 0.017}, "spin_in_its_sphere_in_HSE06": {"s": 0.004, "p": 0.01, "d": 0.002}, "isotropic_a_MHz": {"HSE06": 66.5, "DD-PBE0": 60.9, "r²SCAN": 63.3, "PBEsol": 56.6, "PBEsol on the mesh": 50.9}, "axial_b_MHz": {"HSE06": 4.85, "DD-PBE0": 4.55, "r²SCAN": 5.13, "PBEsol": 4.07, "PBEsol on the mesh": 4.1}, "principal_values_in_HSE06_MHz": [76.2, 62.4, 61.0], "axis_of_b_in_HSE06": "0.48 0.74 -0.48"}, {"nucleus": "⁷⁵As", "count": 1, "place_Å": "3.68 -0.87 -3.69", "from_the_nearest_atom_with_the_most_spin_Å": 2.45, "neighbours": "4 Ga at 2.45 to 2.47 Å", "spin_on_each_atom": {"HSE06": 0.048, "DD-PBE0": 0.047, "r²SCAN": 0.048, "PBEsol": 0.043, "PBEsol on the mesh": 0.045}, "spin_in_its_sphere_in_HSE06": {"s": 0.002, "p": 0.02, "d": 0.002}, "isotropic_a_MHz": {"HSE06": 44.7, "DD-PBE0": 32.7, "r²SCAN": 47.4, "PBEsol": 26.0, "PBEsol on the mesh": 22.7}, "axial_b_MHz": {"HSE06": 15.5, "DD-PBE0": 15.0, "r²SCAN": 16.1, "PBEsol": 13.7, "PBEsol on the mesh": 14.4}, "principal_values_in_HSE06_MHz": [75.8, 31.1, 27.3], "axis_of_b_in_HSE06": "-0.65 0.40 0.65", "quadrupole_coupling_eQVzz/h_MHz": {"HSE06": 19.9, "DD-PBE0": 22.1, "r²SCAN": 20.7, "PBEsol": 23.6, "PBEsol on the mesh": 24.5}, "η_in_HSE06": 0.67}, {"nucleus": "⁶⁹Ga", "count": 2, "place_Å": "5.08 3.38 -2.27", "from_the_nearest_atom_with_the_most_spin_Å": 4.04, "neighbours": "4 As at 2.45 to 2.48 Å", "spin_on_each_atom": {"HSE06": 0.017, "DD-PBE0": 0.016, "r²SCAN": 0.017, "PBEsol": 0.016, "PBEsol on the mesh": 0.015}, "spin_in_its_sphere_in_HSE06": {"s": 0.004, "p": 0.009, "d": 0.002}, "isotropic_a_MHz": {"HSE06": 60.3, "DD-PBE0": 53.9, "r²SCAN": 57.9, "PBEsol": 48.5, "PBEsol on the mesh": 50.0}, "axial_b_MHz": {"HSE06": 4.34, "DD-PBE0": 4.12, "r²SCAN": 4.67, "PBEsol": 3.74, "PBEsol on the mesh": 3.73}, "principal_values_in_HSE06_MHz": [69.0, 56.5, 55.4], "axis_of_b_in_HSE06": "-0.48 -0.50 0.72"}, {"nucleus": "⁷⁵As", "count": 2, "place_Å": "0.84 1.96 -3.66", "from_the_nearest_atom_with_the_most_spin_Å": 2.46, "neighbours": "4 Ga at 2.45 to 2.47 Å", "spin_on_each_atom": {"HSE06": 0.039, "DD-PBE0": 0.039, "r²SCAN": 0.039, "PBEsol": 0.036, "PBEsol on the mesh": 0.036}, "spin_in_its_sphere_in_HSE06": {"s": 0.002, "p": 0.016, "d": 0.001}, "isotropic_a_MHz": {"HSE06": 31.5, "DD-PBE0": 21.5, "r²SCAN": 35.3, "PBEsol": 15.8, "PBEsol on the mesh": 16.1}, "axial_b_MHz": {"HSE06": 12.6, "DD-PBE0": 12.4, "r²SCAN": 13.0, "PBEsol": 11.4, "PBEsol on the mesh": 11.2}, "principal_values_in_HSE06_MHz": [56.7, 20.7, 17.2], "axis_of_b_in_HSE06": "0.38 -0.64 0.67", "quadrupole_coupling_eQVzz/h_MHz": {"HSE06": 27.4, "DD-PBE0": 29.2, "r²SCAN": 28.0, "PBEsol": 30.3, "PBEsol on the mesh": 29.9}, "η_in_HSE06": 0.4}, {"nucleus": "⁶⁹Ga", "count": 2, "place_Å": "-0.75 -2.46 -2.50", "from_the_nearest_atom_with_the_most_spin_Å": 4.22, "neighbours": "3 As at 2.40 to 2.41 Å", "spin_on_each_atom": {"HSE06": 0.095, "DD-PBE0": 0.1, "r²SCAN": 0.094, "PBEsol": 0.104, "PBEsol on the mesh": 0.107}, "spin_in_its_sphere_in_HSE06": {"s": 0.003, "p": 0.035, "d": 0.001}, "isotropic_a_MHz": {"HSE06": 20.0, "DD-PBE0": 21.5, "r²SCAN": 25.9, "PBEsol": 19.6, "PBEsol on the mesh": 19.7}, "axial_b_MHz": {"HSE06": 14.0, "DD-PBE0": 16.0, "r²SCAN": 15.3, "PBEsol": 17.4, "PBEsol on the mesh": 18.0}, "principal_values_in_HSE06_MHz": [48.1, 6.16, 5.86], "axis_of_b_in_HSE06": "0.56 0.55 0.61"}, {"nucleus": "⁷⁵As", "count": 1, "place_Å": "6.52 -0.86 -6.52", "from_the_nearest_atom_with_the_most_spin_Å": 6.19, "neighbours": "4 Ga at 2.45 to 2.46 Å", "spin_on_each_atom": {"HSE06": 0.013, "DD-PBE0": 0.013, "r²SCAN": 0.014, "PBEsol": 0.013, "PBEsol on the mesh": 0.014}, "spin_in_its_sphere_in_HSE06": {"s": 0.001, "p": 0.006}, "isotropic_a_MHz": {"HSE06": 29.6, "DD-PBE0": 28.2, "r²SCAN": 30.0, "PBEsol": 28.4, "PBEsol on the mesh": 25.9}, "axial_b_MHz": {"HSE06": 4.34, "DD-PBE0": 4.45, "r²SCAN": 4.79, "PBEsol": 4.33, "PBEsol on the mesh": 4.82}, "principal_values_in_HSE06_MHz": [38.3, 25.7, 24.8], "axis_of_b_in_HSE06": "-0.62 0.49 0.62", "quadrupole_coupling_eQVzz/h_MHz": {"PBEsol": -5.08, "PBEsol on the mesh": -3.4}, "η_in_HSE06": 0.71}], "agreement_between_methods": {"about": "Each is against HSE06. The overlap is 1 − Σ|s − s′|/Σ(|s| + |s′|) over all atoms, and is 1 where their spins are the same. The counts and the mean are over the shells above that have a principal value of 5 MHz or more in HSE06, and the mean is of the changes' sizes, in the principal value whose axis lies nearest to that of HSE06's largest.", "DD-PBE0": {"overlap_of_the_atoms'_spins": 0.95, "shells_with_the_same_sign_of_a": "7 of 7", "same_strongest_shell": true, "mean_change_in_the_largest_principal_value_percent": 12}, "r²SCAN": {"overlap_of_the_atoms'_spins": 0.97, "shells_with_the_same_sign_of_a": "7 of 7", "same_strongest_shell": true, "mean_change_in_the_largest_principal_value_percent": 7}, "PBEsol": {"overlap_of_the_atoms'_spins": 0.91, "shells_with_the_same_sign_of_a": "7 of 7", "same_strongest_shell": true, "mean_change_in_the_largest_principal_value_percent": 20}}, "host_crystal": {"space_group": "F-43m", "primitive_cell_Å": ["2.8340 -2.8341 0.0000", "-2.8340 0.0000 -2.8340", "2.8340 2.8341 0.0000"], "supercell_matrix": [[3, 6, 3], [3, 0, 3], [3, 0, -3]], "nearest_image_Å": 17}, "run_times": ["a rough start in PBEsol or PBEsol+U, an HSE06 relaxation, and the couplings in HSE06 and then in the three other methods, and in PBEsol on a mesh, in VASP (215 atoms): 14,374 s on 32 vCPUs (Intel Xeon)."]}